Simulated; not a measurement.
{"property": "XPS core-level shifts at a defect", "host": "wurtzite GaN", "formula": "GaN", "space_group": "P6_3mc", "defect": "In on a site of Ga next to Mg on a site of Ga", "symbol": "In_Ga–Mg_Ga(-1)", "charge": -1, "series": ["Core-level shifts of In in wurtzite GaN", "Core-level shifts of Mg in wurtzite GaN", "Core-level shifts of the host's atoms around a guest on a site of Ga next to Mg on a site of Ga in wurtzite GaN"], "method": "Every value is calculated by DFT, and not measured, in the plane-wave PAW program VASP 6.6.1. The cell has 156 sites, on a lattice from r²SCAN in our DFT code, with one mean-value k-point, a cutoff of 410 eV, a finer grid for the density than usual and the PAW files Ga_d_GW, In_d, Mg_GW and N. The start is the lowest state of this charge in an earlier search of many sites, shapes and spins, in r²SCAN and HSE06. Its relaxation is in the meta-GGA r²SCAN, as a closed shell. That state's bonds, charges and core levels are used to choose at most three atoms, within 5.5 Å of the defect. On that structure, r²SCAN, the screened hybrid HSE06 and the GGA PBEsol give each one's binding energy as the difference of two total energies (ΔSCF), without and with a whole core hole. Its electron leaves the cell, the valence electrons relax, and the atoms and the other core electrons are held. The hole has no spin, and there is no spin–orbit coupling. Such an energy holds a constant of the PAW file, so only its shift is given, from a reference in the same supercell. Our own code aligns each cell with the perfect one by its far atoms' core levels, and takes out the potential of a charged defect's images, as Kumagai and Oba's point charges (Phys. Rev. B 89, 195205) in the crystal's calculated static permittivity. Bader charges are from critic2, with the smooth valence density summed in the whole density's basins, so they can differ from all-electron ones. The warm-ups start from neutral atoms' density, which in a charged cell draws a harmless warning from VASP's mixer (BRMIX).", "definitions": "A positive shift is to a higher binding energy. It's that between two peaks of one sample, with one Fermi level, in the limit of few defects. A defect that moves the Fermi level also moves all the peaks together, which isn't counted. A charged defect's own potential is counted, with no screening by free carriers or by a nearby defect of the other sign. The initial-state part is from the Kohn–Sham core level in the ground state, and the screening part is the rest, which is negative where the electrons screen the hole better than at the reference. The final state is the one that an SCF with a closed shell reached, and there are no satellites, widths or intensities. Few atoms lie beside a dilute defect, so a shift doesn't show that its peak could be seen. A small v is a vacancy.", "lab_check": "This method missed its lab check, whose mark was a mean miss of 25%. On 36 shifts of a host's atom with one or two known bonds changed, r²SCAN's mean miss was 0.63 eV, or 56% of the measured shifts' mean size (59% in HSE06 and 52% in PBEsol). Of the 34 that were measured at 0.3 eV or more, it gave 33 the right sign and 1 almost no shift, but it gave the smaller shift of Si–H in silicon the wrong sign. All are lines of O, C, Si, Ge or As, so no metal's line was checked, and none was measured at a lone defect in a bulk crystal. They are of the same bond at a surface, at an interface or in a film, where its strain, screening and charge differ. Our shift was too large in 13 of the 14 where our defect was charged (mostly O–H), and too small in 15 of the 22 where it was neutral. On 6 shifts between two forms of a guest, mostly in heavily doped or implanted samples, r²SCAN's mean miss was 2.55 eV (89%), with every sign right. Most of that miss is from two shifts in SiO₂ between forms of opposite charge, which it made about 2.5 times too large.", "known_error": "In our tests in r²SCAN, a cell about twice as large moved 35 shifts at 16 charged defects by a mean 0.02 eV (1.5% of their mean size) and at most 0.08, and 12 shifts at 6 neutral ones by a mean 0.04 eV (6%) and at most 0.15, at a deep defect in silicon. A cutoff of 600 eV with harder PAW files for the light elements moved 20 shifts by a mean 0.01 eV (0.7%). Like atoms' core levels in the perfect cells differ by up to 0.04 eV, and mostly by under 0.01, so a shift of under 0.1 eV means little. Searching 61 defects again, with three times the random moves, found a lower state at 7 of their 183 stable charges (4%).", "notes": ["In our test on one pair of gas molecules, the frozen core of this PAW file for Mg made the Mg 2p shift 13% larger than all-electron ΔSCF's in PySCF."], "lines": [{"line": "In 3d", "atom": "In1", "which": "the defect's own In", "neighbours_in_r²SCAN": "4 N at 2.08 to 2.13 Å", "Bader_charge_in_r²SCAN_e": 1.53, "against": "the line of In_Ga(0) in the same crystal", "shift_eV": {"r²SCAN": -0.48, "HSE06": -0.48, "PBEsol": -0.46}, "agreement_between_methods": "The three methods agree on the sign. They span 0.02 eV, or 4% of their mean size.", "parts_in_r²SCAN_eV": {"initial_state": -0.48, "screening": 0.0}, "alignment_and_images_included_in_r²SCAN_eV": -0.35, "reference_sites_in_r²SCAN": [{"neighbours": "4 N at 2.10 to 2.11 Å", "Bader_charge_e": 1.55}]}, {"line": "Mg 2p", "atom": "Mg2", "which": "the defect's own Mg", "neighbours_in_r²SCAN": "4 N at 2.02 to 2.04 Å", "Bader_charge_in_r²SCAN_e": 1.62, "against": "the line of Mg_Ga(-1) in the same crystal", "shift_eV": {"r²SCAN": -0.04, "HSE06": -0.04, "PBEsol": -0.04}, "agreement_between_methods": "The three methods agree that it's within 0.1 eV of zero. They span 0.00 eV.", "parts_in_r²SCAN_eV": {"initial_state": -0.03, "screening": -0.01}, "alignment_and_images_included_in_r²SCAN_eV": 0.08, "reference_sites_in_r²SCAN": [{"neighbours": "4 N at 2.03 to 2.04 Å", "Bader_charge_e": 1.62}]}, {"line": "N 1s", "atom": "N3", "which": "the N whose bonds the defect changes most, or one of several such, which is on or near a site of its own, 2.0 Å from the nearest part of the defect", "neighbours_in_r²SCAN": "2 Ga at 1.89 Å, 1 Mg at 2.02 Å and 1 In at 2.08 Å", "Bader_charge_in_r²SCAN_e": -1.7, "against": "the line of N in the perfect crystal", "shift_eV": {"r²SCAN": -1.19, "HSE06": -1.21, "PBEsol": -1.17}, "agreement_between_methods": "The three methods agree on the sign. They span 0.04 eV, or 3% of their mean size.", "parts_in_r²SCAN_eV": {"initial_state": -1.25, "screening": 0.06}, "alignment_and_images_included_in_r²SCAN_eV": -0.28, "reference_sites_in_r²SCAN": [{"neighbours": "4 Ga at 1.95 Å", "Bader_charge_e": -1.61}]}], "structure_in_r²SCAN": {"shape": "One In lies on a 4-fold site of Ga, with 4 N at 2.08 to 2.13 Å. One Mg lies on a 4-fold site of Ga, with 4 N at 2.02 to 2.04 Å. Those two atoms are 3.20 Å apart.", "largest_force_eV_per_Å": 0.02, "triplet_above_the_closed_shell_at_this_structure_and_k_point_eV": 3.11, "nearest_and_most_shifted_atoms": {"columns": "atom, x, y and z (Å from the defect's middle), Bader charge (e), and initial-state shift (eV; Ga 2p, In 3d, Mg 2p and N 1s) from its own site in the perfect crystal, or for one of the defect's own atoms from its reference", "rows": ["In1 -0.802 0.462 1.308 +1.53 -0.48", "Mg2 0.802 -0.462 -1.308 +1.62 -0.03", "N3 0.920 -0.530 0.709 -1.70 -1.25", "N4 2.458 0.518 -1.933 -1.72 -1.16", "N5 0.778 -2.386 -1.932 -1.72 -1.15", "N6 -0.893 0.515 -1.896 -1.73 -1.02", "N7 -2.547 -0.524 0.641 -1.61 -0.49", "N8 -0.816 2.466 0.641 -1.61 -0.50", "N9 -0.821 0.471 3.438 -1.61 -0.46", "Ga10 2.385 0.479 -3.840 +1.61 -0.46", "Ga11 0.780 -2.305 -3.839 +1.61 -0.46", "Ga12 -0.823 0.477 -3.821 +1.60 -0.41", "Ga13 2.358 -3.215 -1.262 +1.61 -0.48", "N14 0.778 -0.448 -4.472 -1.62 -0.32", "Ga15 3.967 -0.434 -1.263 +1.61 -0.47", "Ga16 2.383 2.299 -1.266 +1.61 -0.47", "Ga17 0.806 -2.309 1.335 +1.61 -0.53", "Ga18 2.405 0.454 1.338 +1.61 -0.53", "Ga19 -0.827 2.335 -1.296 +1.61 -0.50", "Ga20 -2.437 -0.449 -1.297 +1.61 -0.50"]}, "references": {"In_Ga(0)": "One In lies on a 4-fold site of Ga, with 4 N at 2.10 to 2.11 Å.", "Mg_Ga(-1)": "One Mg lies on a 4-fold site of Ga, with 4 N at 2.03 to 2.04 Å."}, "primitive_cell_Å": ["3.1839 0.0000 0.0000", "-1.5920 2.7574 0.0000", "0.0000 0.0000 5.1846"], "supercell_matrix": [[3, -1, 1], [-2, -3, 2], [1, -2, -2]], "nearest_image_Å": 12.6}, "run_times": ["r²SCAN relaxation in VASP, with core levels and a triplet's single point, 3 runs (156 atoms): 978 to 1,281 s each on 16 vCPUs (AMD EPYC).", "r²SCAN relaxation of the perfect cell in VASP, with core levels (156 atoms): 701 s on 16 vCPUs (AMD EPYC).", "r²SCAN single point in VASP, and its Bader charges in critic2, 4 runs (156 atoms): 422 to 664 s each on 16 vCPUs (AMD EPYC).", "r²SCAN single points without a core hole and with each, in VASP, from a semilocal warm-up, 4 runs (156 atoms): 970 to 4,351 s each on 16 vCPUs (AMD EPYC, Intel Xeon).", "HSE06 single point without a core hole, in VASP, from a semilocal warm-up, 4 runs (156 atoms): 2,170 to 3,743 s each on 16 vCPUs (AMD EPYC).", "HSE06 single point with a core hole, in VASP, from a semilocal warm-up, 6 runs (156 atoms): 1,786 to 3,708 s each on 16 vCPUs (AMD EPYC, Intel Xeon).", "PBEsol single points without a core hole and with each, in VASP, from a semilocal warm-up, 4 runs (156 atoms): 486 to 1,020 s each on 16 vCPUs (AMD EPYC).", "PBEsol single point without a core hole, in VASP, from a semilocal warm-up (156 atoms): 181 s on 16 vCPUs (Intel Xeon)."]}